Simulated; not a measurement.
{"formula": "V4O7", "space_group": "P-1", "property": "relaxed structure and ground state", "method": {"name": "BLYP", "program": "dft", "in_general": "The crystal is relaxed with density functional theory in a plane-wave PAW code, using BLYP, a GGA functional, with spin. DFT starts from a learned potential's guess (PET-MAD or PET-OMat) where that lies near the starting structure, and from the starting structure too where the guess goes far. A few collinear magnetic orders are tried wherever a moment survives, and the relaxation keeps the starting symmetry unless such an order lowers it. All this is at 0 K, for perfectly ordered crystals, without zero-point energy, spin–orbit coupling, a Hubbard U or long-range dispersion forces.", "caveats": ["The ground state's runs didn't search the filling of the open d or f shell, so a state of lower energy, perhaps with a gap, may have been missed."]}, "values": {"volume_Å3_per_atom": 10.51, "density_g_per_cm3": 4.54, "formation_energy_eV_per_atom": -2.474, "band_gap_eV": 0.0, "magnetic_order": "ferromagnetic", "net_spin_moment_μB_per_formula_unit": 6.0, "largest_atomic_spin_moment_μB": 1.29}, "structure": {"cell": {"a": 5.608, "b": 6.883, "c": 7.111, "alpha": 64.3, "beta": 70.55, "gamma": 75.11}, "sites": [["V", "2i", 0.1841, 0.1024, 0.2574], ["V", "2i", 0.1879, 0.0946, 0.7598], ["V", "2i", 0.2815, 0.6284, 0.5868], ["V", "2i", 0.2878, 0.6267, 0.0833], ["O", "2i", 0.0268, 0.1697, 0.0197], ["O", "2i", 0.0827, 0.3882, 0.2542], ["O", "2i", 0.1689, 0.7731, 0.2985], ["O", "2i", 0.204, 0.9475, 0.5645], ["O", "2i", 0.3539, 0.3337, 0.5936], ["O", "2i", 0.4036, 0.5337, 0.8389], ["O", "2i", 0.4726, 0.8981, 0.8594]], "relaxed_in": "BLYP", "starting_structure": "a measured one from the Crystallography Open Database", "before_relaxation": {"space_group": "P-1", "cell": {"a": 5.514, "b": 6.797, "c": 7.004, "alpha": 63.97, "beta": 70.7, "gamma": 75.46}, "sites": [["V", "2i", 0.1816, 0.0997, 0.2593], ["V", "2i", 0.1856, 0.104, 0.7573], ["V", "2i", 0.2655, 0.6385, 0.5852], ["V", "2i", 0.296, 0.6242, 0.0789], ["O", "2i", 0.0247, 0.1714, 0.0194], ["O", "2i", 0.092, 0.4056, 0.254], ["O", "2i", 0.1695, 0.7746, 0.2974], ["O", "2i", 0.2045, 0.95, 0.5675], ["O", "2i", 0.3571, 0.328, 0.5918], ["O", "2i", 0.3945, 0.5276, 0.8405], ["O", "2i", 0.4582, 0.8896, 0.8714]]}}, "measured": ["Measured at an unlisted temperature: a = 5.514 Å, b = 6.797 Å, c = 7.004 Å, α = 63.97°, β = 70.70° and γ = 75.46° (Marezio et al., Journal of Solid State Chemistry 6, 419, 1973; COD 1528718). The relaxed volume is 4.7% larger. In the measured cell, the relaxed fractional coordinates put every atom within 0.14 Å of its measured place."], "notes_on_the_results": {"notes": ["Relaxed V₄O₇: space group P-1, 22 atoms in the primitive cell, 10.51 Å³ per atom, 4.54 g/cm³", "Neighbours: V1, V2, V3 and V4 have 6 O at 1.82 to 2.18 Å [VO₆ octahedron, uneven bonds, angles 76 to 107°]. O1 and O4 have 4 V at 1.99 to 2.15 Å. O2, O5, O6 and O7 have 3 V at 1.82 to 2.10 Å. O3 has 4 V at 2.03 to 2.18 Å. The shortest V–V distance is 2.81 Å.", "Formation energy: −2.474 eV per atom, from bcc V (space group Im-3m) and O₂ molecules.", "Magnetism: ferromagnetic, with a net moment of 6.00 μB per formula unit (μ₀M = 0.605 T). The moments within atomic spheres, whose radii are about 0.4 of each atom's shortest bond and so grow with it, are V1 1.07, V2 1.11, V3 1.29, V4 1.22, O2 −0.06, O5 −0.07, O6 −0.07, O7 −0.06 μB.", "This is the lowest state found from 46 collinear starts. On the structure relaxed from parallel spins, rougher runs with fewer k-points give the states these energies in meV per V, by the share of pairs that are opposed: parallel, 0; none of V4–V4 at 2.81 Å, none of V1–V2 at 2.82 Å, all of V3–V3 at 2.88 Å, none of V1–V3 at 2.97 Å, none of V1–V2 at 3.41 Å, none of V2–V3 at 3.45 Å and none of V3–V4 at 3.53 Å, +27; none of V4–V4 at 2.81 Å, all of V1–V2 at 2.82 Å, none of V3–V3 at 2.88 Å, all of V1–V3 at 2.97 Å, none of V1–V2 at 3.41 Å, none of V2–V3 at 3.45 Å and none of V3–V4 at 3.53 Å, +29; all of V4–V4 at 2.81 Å, none of V1–V2 at 2.82 Å, none of V3–V3 at 2.88 Å, none of V1–V3 at 2.97 Å, none of V1–V2 at 3.41 Å, none of V2–V3 at 3.45 Å and half of V3–V4 at 3.53 Å, +43. With each relaxed and with the full k-points, the best other state of short period lies 23 meV per V higher. An order that turns over less often, as with two layers up and two down, or unevenly, as with one spin in four, lies closer to parallel spins, at +18.2 meV per V with the full k-points, but isn't counted as the best other state. At least one more order whose period is longer than the shortest in its direction lies closer too, and isn't counted either. The list leaves out further states, from +34 up.", "Band gap (BLYP): none, so it is a metal. The density of states at the Fermi level, averaged over about 0.1 eV, is 0.51 per eV per atom. Its spin polarisation is 100%, in favour of the majority spin. It is a half-metal: the minority spin has a gap of 2.88 eV, with the Fermi level 2.58 eV above the gap's lower edge."]}, "run_times": {"this_calculation": ["The learned potential PET-OMat, first guess at the structure, which DFT may not use (22 atoms): 8 s on 4 vCPUs (Intel Xeon).", "BLYP single point, 2 runs (22 atoms): 10 s (80 k-points, light settings) and 22 s (48 k-points, spin-polarised) on 4 vCPUs (AMD EPYC).", "BLYP single point, 55 runs (spin-polarised): from 10 s (22 atoms, 80 k-points, light settings) to 12 min (44 atoms, 48 k-points, light settings) on 16 vCPUs, summing to 68 min.", "BLYP relaxation, 7 runs (spin-polarised): from 3.7 min (22 atoms, 175 k-points, 9 steps) to 19 min (44 atoms, 96 k-points, 16 steps) on 16 vCPUs, summing to 78 min.", "BLYP single point with band energies, 4 runs (22 atoms, 512 k-points, spin-polarised): from 75 s (bands at 53 k-points) to 2.6 min (bands at 15 k-points) on 16 vCPUs, summing to 7.3 min.", "Together these used 41 vCPU-hours."]}}